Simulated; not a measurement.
{"formula": "CaThN2", "space_group": "I4_1/amd", "property": "spin–orbit splittings at the band edges", "method": {"name": "r²SCAN with spin–orbit coupling", "program": "dft", "known_error": "In our tests on 11 semiconductors with no atom heavier than tellurium, r²SCAN's split-off energies were typically 5% under the measured ones (in Carrier and Wei, arXiv:cond-mat/0403409), while its gaps are usually too narrow, and its spin splittings have had only one test against measurement (Sakano et al., arXiv:1205.3005)."}, "notes": ["The bands, and so the gap, were made self-consistent with spin–orbit coupling, with no atom moved.", "The crystal has an inversion, which with time reversal keeps every level twofold, so no band's spins are split.", "Coordinates of k are in the reciprocal axes of the conventional cell.", "The remaining notes are on the crystal's structure and ground state.", "The gap in r²SCAN is typically 20 to 30% too narrow, by our tests.", "With spin–orbit coupling a gap in r²SCAN is usually too narrow, so it needn't be nearer the real one than the gap without."], "values": {"r²SCAN_gap_without_the_coupling_eV": 1.28, "r²SCAN_gap_with_the_coupling_eV": 0.94, "valence_top_at": "near k = (0, 0, 0.62)", "conduction_bottom_at": "Γ", "valence_spin_splitting_meV": 0, "valence_spin_splitting_coefficient_α_eV_Å": 0, "conduction_spin_splitting_meV": 0, "conduction_spin_splitting_coefficient_α_eV_Å": 0}, "structure": {"origin_choice": 2, "cell": {"a": 5.021, "c": 10.628}, "sites": [["Ca", "4a", 0, 0.75, 0.125], ["Th", "4b", 0, 0.25, 0.375], ["N", "8e", 0, 0.25, 0.1444]], "relaxed_in": "r²SCAN", "starting_structure": "a calculated one from the Open Quantum Materials Database"}, "ground_state": {"method": "r²SCAN", "program": "dft", "energy_above_hull_meV_per_atom": 0, "magnetic_order": "none"}, "notes_on_the_results": {"notes": ["Without the coupling, neither edge is a threefold level that lies clear of the other bands, so no split-off energy is given."]}, "run_times": {"this_property": ["r²SCAN+SOC single point with band energies (8 atoms, 75 k-points, with a search for the band edges over many further k-points): 8 s on 16 vCPUs (AMD EPYC)."]}}